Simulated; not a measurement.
{"formula": "BaAg2GeTeSe3", "space_group": "P1", "property": "electric field gradients and quadrupole couplings", "method": {"name": "r²SCAN+rVV10", "program": "dft", "known_error": "In our tests on 74 crystals, 83 quadrupole couplings of various elements lay typically 10% from the measured ones, and within 25% four times in five, though small ones can be far off."}, "notes": ["The gradients are for atoms at rest. Vzz is the tensor's principal value of largest size. A coupling is the size of eQVzz/h, for the isotope's tabulated quadrupole moment Q (Stone, IAEA, INDC(NDS)-0833, 2021). A site's number counts its element's sites in the structure's order.", "Spin–orbit coupling is left out, which can move the gradients at and beside Te. In our tests it moved some heavy elements' by next to nothing, and Bi's in Bi₂Se₃ by over half.", "The remaining notes are on the crystal's structure and ground state.", "r²SCAN+rVV10 puts Cu's and Ag's filled d levels too high, so such a compound's gap is typically 0.6 to 1.1 eV too narrow, and can close."], "structure": {"cell": {"a": 6.522, "b": 6.582, "c": 6.675, "alpha": 112.35, "beta": 114.11, "gamma": 100.65}, "sites": [["Ag", "1a", 0, 0, 0], ["Ag", "1a", 0.379, 0.3477, 0.0063], ["Ba", "1a", 0.2007, 0.6664, 0.531], ["Ge", "1a", 0.6655, 0.1412, 0.4871], ["Te", "1a", 0.0247, 0.5168, 0.9044], ["Se", "1a", 0.3093, 0.1692, 0.486], ["Se", "1a", 0.6575, 0.1313, 0.1251], ["Se", "1a", 0.7137, 0.8003, 0.5051]], "relaxed_in": "r²SCAN+rVV10", "starting_structure": "a calculated one from the Open Quantum Materials Database"}, "values": {"sites": {"Ag1": {"Vzz_1e21_V_per_m2": -11.3, "asymmetry": 0.36}, "Ag2": {"Vzz_1e21_V_per_m2": -13.1, "asymmetry": 0.47}, "Ba": {"Vzz_1e21_V_per_m2": -2.84, "asymmetry": 0.54, "Vzz_axis": "at 34° to its shortest bond (to Se)", "isotope": "137Ba", "quadrupole_coupling_size_MHz": 16.2, "highest_NQR_line_MHz": 8.48}, "Ge": {"Vzz_1e21_V_per_m2": 1.31, "asymmetry": 0.77, "isotope": "73Ge", "quadrupole_coupling_size_MHz": 6.2, "highest_NQR_line_MHz": 0.982}, "Te": {"Vzz_1e21_V_per_m2": 44.6, "asymmetry": 0.7}, "Se1": {"Vzz_1e21_V_per_m2": 29.1, "asymmetry": 0.67}, "Se2": {"Vzz_1e21_V_per_m2": 29.7, "asymmetry": 0.64}, "Se3": {"Vzz_1e21_V_per_m2": 29.6, "asymmetry": 0.62}}}, "ground_state": {"method": "r²SCAN+rVV10", "program": "dft", "energy_above_hull_meV_per_atom": 25, "magnetic_order": "none"}, "run_times": {"this_property": ["r²SCAN+rVV10 single point with electric field gradients (8 atoms, 180 k-points): 20 s on 16 vCPUs (AMD EPYC)."]}}